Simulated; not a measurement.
{"formula": "TiTaF", "space_group": "Cm", "property": "plasma frequency and Fermi velocity", "method": {"name": "r²SCAN+rVV10", "program": "The DFT code and BoltzTraP2 26.3.1", "known_error": "In our tests on 28 metals, its plasma frequencies missed the measured ones by 13% in the median and were mostly too high, most of all in the magnets Fe and FeSn, at 1.7 and 2.6 times the measured."}, "notes": ["BoltzTraP2 interpolated the bands from 13112 irreducible k-points. The sums over the Fermi surface are at 300 K, without spin–orbit coupling. The plasma frequency is Drude's, unscreened. All electrons are taken to have one mean free path λ, which isn't calculated. Correlations that make electrons heavier are left out."], "caution": "Some of these results are doubtful; see the notes after them.", "structure": {"cell": {"a": 4.884, "b": 3.065, "c": 11.762, "beta": 93.14}, "sites": [["Ti", "2a", 0, 0, 0], ["Ti", "2a", 0.4201, 0, 0.4056], ["Ta", "2a", 0.0216, 0, 0.5997], ["Ta", "2a", 0.5489, 0, 0.8059], ["F", "2a", 0.3516, 0, 0.1047], ["F", "2a", 0.7442, 0, 0.301]], "relaxed_in": "r²SCAN+rVV10", "starting_structure": "a calculated one from the Alexandria database"}, "values": {"plasma_frequency_eV": 3.61, "rms_fermi_velocity_1e5_m_per_s": 3.08, "resistivity_times_mean_free_path_1e-16_ohm_m2": 12.6, "lowest_plasma_frequency_eV": 0.15, "highest_plasma_frequency_eV": 5.41, "resistivity_times_mean_free_path_along_best_axis_1e-16_ohm_m2": 5.62, "resistivity_times_mean_free_path_along_worst_axis_1e-16_ohm_m2": null}, "ground_state": {"method": "r²SCAN+rVV10", "program": "dft", "energy_above_hull_meV_per_atom": 69, "magnetic_order": "none"}, "notes_on_the_results": {"notes": ["The plasma frequency is 5.41 eV along b, 3.13 along a and 0.15 normal to the ab plane, with a root mean square of 3.61. On their own k-mesh, these sums have 0.77 states per eV and atom at the Fermi level.", "The resistivity times λ is 5.62 × 10⁻¹⁶ Ω m² along b, 16.6 along a and 4000 normal to the ab plane, with a harmonic mean of 12.6. A product of over 999 isn't given as a value, since it is only rough, and the k-mesh's noise can make it far too low.", "A plasma frequency under 0.2 eV may be mostly the k-mesh's noise."]}, "run_times": {"this_property": ["r²SCAN+rVV10 single point with band energies, 14 runs (6 atoms, 512 k-points): from 9 s (bands at 624 k-points) to 38 s (bands at 2,623 k-points) on 16 vCPUs (AMD EPYC), summing to 5.2 min.", "BoltzTraP2, band interpolation and Boltzmann transport, 3 runs (6 atoms, 6 bands): from 5 s (221 irreducible k-points) to 14 s (1,662 irreducible k-points) on 4 vCPUs (AMD EPYC), summing to 24 s.", "BoltzTraP2, band interpolation and Boltzmann transport, 2 runs (6 atoms, 6 bands): 60 s (4,818 irreducible k-points) and 10 min (13,112 irreducible k-points) on 32 vCPUs.", "Together these used 7.5 vCPU-hours."]}}